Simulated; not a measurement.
{"material": "A free film of α-PbO₂-type (Pbcn) SnO2 with (100) faces, 2 layers of cations thick, at its crystal's own lattice, bare", "series": ["A free film of a compound in the phase α-PbO₂-type (Pbcn) with (100) faces, 2 layers of cations thick, at its crystal's own lattice, bare. What changes is the compound.", "A free film of α-PbO₂-type (Pbcn) SnO2 with (100) faces, at its crystal's own lattice, bare. What changes is the thickness."], "method": "Plane-wave PAW DFT in VASP 6.6.1, with static nuclei and a 600 eV cutoff, on a neutral periodic film of Sn4O8 with 14 Å of vacuum and a dipole correction. It was cut from the crystal's r²SCAN+rVV10 structure (indexed on a cell of 4.724, 5.730 and 5.230 Å at 90.0°, 90.0° and 90.0°), with a face of 5.230 × 5.730 Å at 90.0°. Energies are on a 2×3 k-mesh that is shifted off Γ. Levels are on a 4×4 one with Γ, which can miss a band's edge, and so are HSE06's energies, as differences from r²SCAN+rVV10's. One-shot HSE06 is HSE06's energy and levels on r²SCAN+rVV10's orbitals, without self-consistency. There is no vibrational energy, substrate or electrode. The learned potential PET-MAD, with an electrostatic term of ours, relaxed 188 arrangements of a face on 1 cut between the layers of cations, with the inside held, and then 10 whole films. With its steps, r²SCAN+rVV10 relaxed 1 structure. No larger cell was searched, and no other phase unless the film fell into it. Every atom was free, with no symmetry. The other functionals' values are single points on that structure and on its crystal's. By our own marks, a film keeps its phase if at most a twentieth of its middle layers' bonds break, as few are new, and as vectors they lie within 0.35 Å of the crystal's on average. A bond that moves by over 1.2 Å counts as broken.", "known_errors": ["r²SCAN+rVV10's bare surface energies, as means over Wulff shapes, against 17 measured on oxides, nearly all by calorimetry on powders: 28% off on average (our mark is 25%), and 7 are too large in size; the changes between them are 79% off (mark 50%), and 37 of 49 go the right way. This missed our marks. The measurements disagree too: monoclinic ZrO2 has 3.45 J/m² by its heat of solution (Radha et al., 2009), and 1.93 by that of adsorbing water (Drazin and Castro, 2015).", "r²SCAN+rVV10's shifts of the outer atoms, against 18 from diffraction on TiO2, Al2O3, MgO and ZnO: 64% off on average (our mark is 40%), and 12 are too large in size; 16 of 18 have the right sign. This missed our marks.", "The crystals' ionisation energies in HSE06, one-shot or self-consistent, against 9 from photoemission on oxides and GaN: 7% off on average (our mark is 10%), and 3 are too large in size; the changes between them are 71% off (mark 50%), and 24 of 27 go the right way. This missed our marks.", "A search with twice the effort, from another seed, found a lower form, by over 0.02 J/m², in 0 of 40 bare films that keep their phase. The largest gain was 0.00 J/m², or 0% of their mean surface energy.", "The records give the forms so found, but a film with no such start may have missed as much.", "In PBEsol, Quantum ESPRESSO's energies for each area differ from VASP's by 1.1% on average, in 82 of our bare films.", "On average over the 16 of our bare SnO2 films that had both, one-shot HSE06 differs from self-consistent HSE06 by 1.1% in the energy for each area, +0.05 eV (+0.6%) in the ionisation energy and +0.01 eV (+0.5%) in the gap."], "thickness_at_the_crystal's_density_nm": 0.47, "r²SCAN+rVV10_phase": "Of the 12 bonds that its middle has as cut, it has broken 0, and it has made 0 new. As vectors they lie 0.30 Å from the crystal's. The coordination there is 4.8. So it keeps its phase.", "energies": {"about": "The film's energy over that of its crystal, for the area of its two faces, so it's their mean.", "surface_energy_J_per_m2": {"r²SCAN+rVV10": 2.042, "r²SCAN": 1.832, "PBEsol": 1.63, "LDA": 1.852, "one-shot HSE06": 1.707, "HSE06": 1.692, "spread_as_percent_of_the_main_value": 20}, "the_compound's_usual_phase": "rutile (P4₂/mnm)", "the_film's_energy_over_that_phase's_crystal_meV_per_cation": {"r²SCAN+rVV10": 1951.0, "r²SCAN": 1764.0, "PBEsol": 1566.7, "LDA": 1768.7, "one-shot HSE06": 1656.3, "HSE06": 1641.9}, "its_own_crystal's_part_of_that_meV_per_cation": {"r²SCAN+rVV10": 41.3, "r²SCAN": 50.4, "PBEsol": 42.4, "LDA": 36.8, "one-shot HSE06": 59.5, "HSE06": 59.1}}, "r²SCAN+rVV10_stress": {"about": "The film's stress beyond its crystal's, as the mean of its two faces. It's positive where a face would shrink, and x is along the cell's first axis.", "surface_stress_N_per_m": {"xx": -3.19, "yy": -1.08, "xy": 0.0}}, "levels_eV": {"the_top's_vacuum_over_the_bottom's": {"r²SCAN+rVV10": 0.0, "r²SCAN": 0.0, "PBEsol": 0.0, "LDA": 0.0, "HSE06": 0.0}, "about_the_edges": "Against the vacuum beside each face. The film's own edges are its last filled and first empty levels, wherever in the film they lie. The crystal's edges are those of the bulk, placed by the mean potential at the middle layers' cations, so they leave out surface states and confinement.", "the_film's_own_edges": {"r²SCAN+rVV10": {"top": {"ionisation_energy": 8.24, "electron_affinity": 6.35}, "bottom": {"ionisation_energy": 8.24, "electron_affinity": 6.35}, "gap": 1.89}, "one-shot HSE06": {"top": {"ionisation_energy": 9.08, "electron_affinity": 6.13}, "bottom": {"ionisation_energy": 9.08, "electron_affinity": 6.13}, "gap": 2.94}, "HSE06": {"top": {"ionisation_energy": 9.04, "electron_affinity": 6.13}, "bottom": {"ionisation_energy": 9.04, "electron_affinity": 6.13}, "gap": 2.91}}, "the_crystal's_edges": {"r²SCAN+rVV10": {"top": {"ionisation_energy": 8.77, "electron_affinity": 6.67}, "bottom": {"ionisation_energy": 8.77, "electron_affinity": 6.67}, "gap": 2.1}, "one-shot HSE06": {"top": {"ionisation_energy": 9.62, "electron_affinity": 6.44}, "bottom": {"ionisation_energy": 9.62, "electron_affinity": 6.45}, "gap": 3.17}, "HSE06": {"top": {"ionisation_energy": 9.63, "electron_affinity": 6.46}, "bottom": {"ionisation_energy": 9.63, "electron_affinity": 6.46}, "gap": 3.17}}}, "r²SCAN+rVV10_structure": {"about": "Coordinations are Hoppe's effective ones, with their weighted bond lengths. An anion's charge is Bader's, with its hydrogens'. A face's anions are those down to 1.2 Å under its outer layer of cations.", "space_group_within_0.05_A": "Pca2_1", "its_cut_leaves_two_like_faces": true, "the_crystal": {"coordination": 6.0, "bond_A": 2.063, "bader_charge_e": 2.59, "anions": ["8 O on 3 cations at 2.07 Å, -1.30 e"]}, "layers_of_cations_from_the_top": {"coordination": [4.8, 4.8], "bond_A": [2.013, 2.013], "bader_charge_e": [2.44, 2.44]}, "spacings_between_them_A": [2.266], "their_changes_from_the_crystal's_percent": [-4.1], "each_face's_anions_and_any_foreign_ones_inside": {"top": ["2 O on 2 cations at 1.96 Å, -1.15 e", "2 O on 3 cations at 2.07 Å, -1.29 e"], "bottom": ["2 O on 2 cations at 1.96 Å, -1.15 e", "2 O on 3 cations at 2.07 Å, -1.29 e"]}, "cell_A": [[5.23, 0.0, 0.0], [0.0, 5.73, 0.0], [0.0, 0.0, 18.5]], "fractional_positions": {"O": "0.5614 0.4168 0.6224; 0.0614 0.5847 0.6224; 0.9281 0.8918 0.5071; 0.4281 0.1098 0.5070; 0.4281 0.6098 0.4930; 0.9281 0.3918 0.4930; 0.5614 0.9167 0.3776; 0.0613 0.0845 0.3776", "Sn": "0.2581 0.3720 0.5613; 0.7581 0.6295 0.5613; 0.2581 0.8720 0.4388; 0.7581 0.1294 0.4388"}}, "run_times": ["a crystal's r²SCAN+rVV10 relaxation in VASP, with steps from PET-MAD, 2 runs (6 to 12 atoms): 398 to 861 s each on 16 vCPUs (AMD EPYC).", "a search of the faces with the learned potential PET-MAD, 2 runs (12 atoms): 61 to 75 s each on 16 vCPUs (AMD EPYC, Intel Xeon).", "a film's r²SCAN+rVV10 relaxation in VASP, with steps from PET-MAD (12 atoms): 352 s on 8 vCPUs (Intel Xeon).", "a film's single points in VASP, in r²SCAN+rVV10, r²SCAN, PBEsol and the LDA, with Bader's charges by critic2 (12 atoms): 713 s on 8 vCPUs (AMD EPYC).", "a film's one-shot HSE06 single point in VASP, after one in r²SCAN+rVV10 (12 atoms): 294 s on 16 vCPUs (AMD EPYC).", "a film's HSE06 single point in VASP, after one in r²SCAN+rVV10 (12 atoms): 3,418 s on 16 vCPUs (AMD EPYC).", "a crystal's single points in VASP, in r²SCAN+rVV10, r²SCAN, PBEsol and the LDA, with Bader's charges by critic2, 3 runs (6 to 12 atoms): 265 to 864 s each on 16 vCPUs (Intel Xeon).", "a crystal's one-shot HSE06 single point in VASP, after one in r²SCAN+rVV10, 3 runs (6 to 12 atoms): 343 to 793 s each on 16 vCPUs (AMD EPYC).", "a crystal's HSE06 single point in VASP, after one in r²SCAN+rVV10, 2 runs (12 atoms): 7,518 to 13,266 s each on 60 vCPUs (AMD EPYC, Intel Xeon).", "a crystal's HSE06 single point in VASP, after one in r²SCAN+rVV10 (6 atoms): 9,553 s on 32 vCPUs (AMD EPYC)."]}